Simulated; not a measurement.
{"formula": "Rb3OsCl8", "space_group": "P6_3mc", "property": "Bader charges", "method": {"name": "r²SCAN+rVV10, with Bader's analysis of the density", "program": "our DFT code", "known_error": "In our tests on over 100 crystals, our DFT code's and VASP's mean charges of an element differed by 0.01 e in the median, and by about 0.3 e at most, in perchlorates, where our DFT code's match a calculation with all the electrons."}, "notes": ["Sites are numbered by element in the order of the structure's list, and are given only where an element's atoms differ by 0.05 e or more.", "A Bader charge is not an oxidation state: in a salt it's usually smaller, and in an alloy it also counts how the atoms share the space.", "Our own script averages the atoms' charges, and gives any maximum of the density on a bond between two like atoms of a non-metal or metalloid to those atoms.", "The values leave out spin–orbit coupling.", "The remaining notes are on the crystal's structure and ground state.", "The ground state's two gaps alone don't show whether spin–orbit coupling has inverted the bands.", "Without a U, the gap in r²SCAN+rVV10 of a compound with moments on an open d shell can be several times too narrow.", "With spin–orbit coupling a gap in r²SCAN+rVV10 is usually too narrow, unless the bands are inverted, so it needn't be nearer the real one than the gap without.", "The magnetic orders were compared without spin–orbit coupling, which is strong on Os, and can change which is lowest.", "r²SCAN+rVV10 can choose the wrong magnetic order, or give one to a crystal that really has none."], "caution": "The crystal's structure or ground state is in some doubt; see the notes after the results.", "structure": {"cell": {"a": 9.559, "c": 8.709}, "sites": [["Rb", "6c", 0.1525, 0.8475, 0], ["Os", "2b", "1/3", "2/3", 0.4524], ["Cl", "2a", 0, 0, 0.2537], ["Cl", "2b", "1/3", "2/3", 0.9466], ["Cl", "6c", 0.219, 0.781, 0.6067], ["Cl", "6c", 0.4478, 0.5522, 0.3022]], "relaxed_in": "r²SCAN+rVV10", "starting_structure": "a calculated one from the Alexandria database"}, "values": {"mean_charges_e": {"Rb": 0.87, "Os": 1.71, "Cl": -0.54}, "charges_of_unlike_sites_e": {"Cl1": -0.84, "Cl2": -0.71, "Cl3": -0.48, "Cl4": -0.44}, "mean_basin_volumes_Å3": {"Rb": 28.0, "Os": 13.0, "Cl": 30.9}}, "ground_state": {"method": "r²SCAN+rVV10", "program": "our DFT code", "energy_above_hull_meV_per_atom": 41, "magnetic_order": "ferromagnetic", "kind_of_order_is_decided_in_this_method": false}, "notes_on_the_results": {"notes": ["The remaining notes are on the crystal's structure and ground state.", "The magnetic order is undecided, since the lowest states are too close to rank with confidence.", "The gap depends on the order: in r²SCAN+rVV10 and on the same k-points, another state, with opposed spins and no net moment, has a gap that is 0.05 eV wider."]}, "run_times": {"this_property": ["Our DFT code, r²SCAN+rVV10 single point with Bader charges (24 atoms, 96 k-points, spin-polarised): 72 s on 16 vCPUs (AMD EPYC)."]}}